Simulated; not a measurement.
{"formula": "Na3Tm2InSe6", "space_group": "C2/m", "property": "point defect", "of": {"defect": "Tm on Na's site", "site": ["Na", "4g", 0, 0.3342, 0]}, "method": {"name": "HSE06 supercell at one k-point, with the atoms held where r²SCAN+rVV10 left them after a search in PBEsol, and corrected for its size, with the 4f electrons of Tm held in the core, as many as Tm³⁺ has", "program": "VASP 6.6.1, with our DFT code for the band gap and the permittivities, and pydefect 0.10.1 for the correction", "known_error": "This sort of defect wasn't checked systematically, but donors' levels deeper than 0.1 eV were 0.3 eV from measured ones on average, and anion vacancies' 0.5 eV; any level at which the 4f shell of Tm gains or loses an electron is missing, and so is any charge that needs one."}, "notes": ["Charges from +2 to 0 were calculated, in a supercell of 48 atoms whose images lie 10.8 Å apart. There, at one mean-value k-point, away from Γ, VASP relaxed eleven defect structures with PBEsol, and then, with r²SCAN+rVV10, the best at each charge that the defect held. A relaxation stops, often at its first step in the second functional, once it is predicted to gain under 4 meV more in the first or 8 meV in the second, and that gain is counted. One that runs out of steps may have up to 50 meV left. The size correction (after Kumagai and Oba) uses a static permittivity of 9.2 to 16.6 by axis. Of two sites it is on the one that is lowest at a charge of +2, by 0.08 eV in PBEsol. Its other charges were started only there, and on another site its levels may differ.", "Only the nearest neighbours are listed, so longer bonds may be left out.", "A shallow level's depth isn't the hybrid's own, since the model takes its mass and permittivity from the study in r²SCAN.", "The remaining notes are on the crystal's structure and ground state.", "Tm is calculated as trivalent, with its 4f electrons held in the core, so their moment and levels are left out. Its PAW file is pslibrary's, regenerated with an added f projector that was set by agreement with VASP.", "Tm's empty 4f level may really lie below the conduction band, and narrow the gap.", "The gap in r²SCAN+rVV10 is typically 20 to 30% too narrow, by our tests."], "caution": "Some of these results are doubtful; see the notes after them.", "structure": {"cell": {"a": 6.973, "b": 12.076, "c": 7.272, "beta": 108.61}, "sites": [["Na", "2a", 0, 0, 0], ["Na", "4g", 0, 0.3342, 0], ["Tm", "4h", 0, 0.1667, 0.5], ["In", "2d", 0, 0.5, 0.5], ["Se", "4i", 0.247, 0, 0.7281], ["Se", "8j", 0.2409, 0.3353, 0.7289]], "relaxed_in": "r²SCAN+rVV10", "starting_structure": "a calculated one from the Alexandria database"}, "values": {"host_band_gap_eV": 2.21, "stable_charges": [2, 1, 0], "further_charges_may_be_stable": true, "transition_levels": [{"charges": "+2/+1", "above_valence_band_eV": 2.04, "below_conduction_band_eV": 0.17, "kind": "shallow donor"}, {"charges": "+1/0", "above_valence_band_eV": 2.16, "below_conduction_band_eV": 0.04, "kind": "shallow donor"}]}, "ground_state": {"method": "r²SCAN+rVV10", "program": "our DFT code", "energy_above_hull_meV_per_atom": 19, "magnetic_order_without_4f_moments": "none"}, "notes_on_the_results": {"notes": ["VASP then ran HSE06 on two of the defect's structures and on the perfect cell, with the atoms held. Those are the states that were stable in r²SCAN or might become so, and the hybrid hasn't tested any other charge. The valence-band top is the perfect cell's highest level, moved by r²SCAN's step from its k-point to the true top, and the gap of 2.2 eV is HSE06's by our DFT code. The 4f electrons of Tm are held in the core, so any band edge, level or trapping that they would bring is left out.", "As the Fermi level rises through the gap, the defect's charge goes from +2 to +1, then 0. (+2/+1) is shallow: no deeper state of its electron was found, and a hydrogen-like model with a calculated band mass of 0.57 free-electron masses binds it by roughly 0.17 eV. (+1/0) is shallow: no deeper state of its electron was found, and a hydrogen-like model with a calculated band mass of 0.57 free-electron masses binds it by roughly 0.042 eV. No negative state was found to be stable in the gap.", "Counting from the valence-band top, the study from r²SCAN+rVV10's energies, in the same gap, has (+2/+1) shallow, about 0.17 eV from the conduction-band bottom by a hydrogen-like model; (+1/0) shallow, about 0.042 eV from the conduction-band bottom by a hydrogen-like model.", "At a charge of +2, it has 6 Se at 2.81 to 2.89 Å, where Na had 6 Se at 2.97 to 3.01 Å.", "In HSE06 some of the charge is in a band at a charge of +1, so that state is left out.", "No run was made at a negative charge, since the search stops where PBEsol shows no level of the defect's own for more electrons, so such a state isn't ruled out.", "These further numbers aren't settled. A state at a charge of +1 isn't counted, since some of the charge is in a band. If it is counted, then by HSE06's own states, at +2 and +1, (+2/+1) lies 0.23 eV below the conduction-band bottom. The energy of so spread an electron depends on the cell. At its one k-point, the perfect crystal's lowest empty level lies 0.18 eV above the conduction-band bottom, and the electron gains up to 0.11 eV by exchange with itself."]}, "run_times": {"this_property": ["Our DFT code, r²SCAN single point, 2 runs (12 atoms): 21 s (32 k-points) and 47 s (135 k-points) on 4 vCPUs (Intel Xeon).", "Our DFT code, r²SCAN single point with band energies (12 atoms, 32 k-points, bands at 84 k-points): 12 s on 16 vCPUs (AMD EPYC).", "Our DFT code, r²SCAN single point with band energies, 3 runs (12 atoms): from 13 s (32 k-points, bands at 11 k-points) to 25 s (84 k-points, bands at 4 k-points) on 4 vCPUs (Intel Xeon), summing to 57 s.", "Our DFT code, HSE06 single point with band energies (12 atoms, 36 k-points, bands at 2 k-points): 97 s on 16 vCPUs (AMD EPYC).", "Our DFT code, r²SCAN DFPT Γ-point phonons, permittivity and Born charges with their ground state (12 atoms, 60 k-points, 320-point k-mesh for the field's response in a reduced basis): 15 min on 16 vCPUs (Intel Xeon).", "pydefect, finite-size charge corrections, 9 runs: 1 to 3 s each on 4 vCPUs (AMD EPYC), summing to 18 s.", "Its runs, timed or not, include those on the perfect crystal, and the semilocal search for the defect's structures."]}}